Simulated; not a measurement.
{"formula": "InP", "space_group": "F-43m", "property": "the electronic and static permittivities, Born charges and optical vibrations at Γ", "method": {"name": "the dielectric response, starting from the crystal as relaxed in HSE06", "program": "our DFT code", "run_in": "HSE06", "as_run": ["Our DFT code calculated the response to a field and the vibrations at Γ by perturbation theory in HSE06, for the relaxed crystal."], "by_quantity": ["birefringence: HSE06, of the electrons alone, at long wavelengths; in size", "refractive index: HSE06, of the electrons alone, at long wavelengths"], "in_general": "Perturbation theory gives the electronic permittivity and, except in most magnets, the Born charges. Where it can't take the ground state's functional, another stands in. Harmonic vibrations give the ions' part. Against measurements, r²SCAN's electronic permittivity was typically 5% off (HSE06's 2%), at worst 31% high or 66% low, and the top frequency 3%. Across 120 crystals, r²SCAN's static permittivity was typically 4% off below 20, and 21% above. Our DFT code gives the electrons' response and force constants. A repeat uses VASP. Our own scripts take slopes where runs give only forces or Berry phases, impose symmetry and sum rules, find the modes, and apply Gonze and Lee's formulas."}, "notes": ["Our DFT code calculated the response to a field and the vibrations at Γ by perturbation theory in HSE06, for the relaxed crystal."], "values": {"electronic_permittivity": 9.14, "static_permittivity": 12.0, "refractive_index": 3.022, "birefringence": 0, "lowest_optical_vibration_at_Γ_in_cm⁻¹": 300, "highest_vibration_at_Γ_without_the_longitudinal_shift_in_cm⁻¹": 300, "highest_vibration_at_Γ_with_the_longitudinal_shift_in_cm⁻¹": 345}, "structure": {"cell": {"a": 5.901}, "sites": [["In", "4a", 0, 0, 0], ["P", "4c", 0.25, 0.25, 0.25]], "relaxed_in": "HSE06", "starting_structure": "a measured one from the Crystallography Open Database"}, "notes_on_the_results": {"notes": ["Electronic permittivity ε∞, with the ions held: 9.14. Well below the gap and above the vibrations, the mean gives a refractive index of 3.022.", "Born charges in e, as means over directions: In +2.58, P −2.58.", "Static permittivity, with the ions free and the cell held: 12.0. The ions' part comes from the vibration at 300 cm⁻¹, whose kinetic energy is 79% P and 21% In.", "Optical vibrations at Γ, without the longitudinal shift, in cm⁻¹: 300* (×3). Those marked * are infrared-active. With the field that a long polar wave brings, the highest frequency in any direction is 345 cm⁻¹."]}, "run_times": {"this_calculation": ["Our DFT code, HSE06 DFPT Γ-point phonons with their ground state (2 atoms, 432 k-points): 38 s on 16 vCPUs (Intel Xeon).", "Our DFT code, HSE06 single point (2 atoms, 6×6×6 k-mesh): 19 s on 16 vCPUs (Intel Xeon).", "Our DFT code, HSE06 DFPT permittivity and Born charges with their ground state (2 atoms, 6×6×6 k-mesh, 8×8×8 non-uniform k-mesh for the field's response in a reduced basis, 3×3×3 k-mesh for the exact exchange in that response): 34 s on 16 vCPUs (Intel Xeon).", "Together these used 24 vCPU-minutes."]}}